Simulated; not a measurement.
{"formula": "K2Ni3S4", "space_group": "Fddd", "property": "relaxed structure and formation energy", "method": {"name": "r²SCAN", "program": "dft", "known_error": "On compounds other than oxides and halides in our tests, it missed measured formation enthalpies by 0.06 eV per atom and volumes by 1.6% on average. Its competing phases and elements may have used any of our builds. Put on one zero, their energies agreed within 0.13 meV per atom in nine of ten, but about one magnetic run in fifty ended in another state."}, "notes": ["A learned potential took the relaxation's first steps, and DFT finished it. No distortion of lower symmetry was looked for, except any that an order of spins or orbitals brings, so the crystal may be unstable against one.", "The hull is built from a list of measured and predicted phases of these elements, in the same method. Most of those were relaxed by a learned potential and then loosely by DFT, which in a few left the potential's cell as it was.", "In our tests the cohesive energies of 22 transition metals missed by 0.4 eV per atom on average, and a compound carries its elements' errors in proportion.", "A label such as Ni1 counts that element's sites, in the structure's order.", "The formation energy is relative to bcc K, ferromagnetic fcc Ni and orthorhombic S₈."], "structure": {"origin_choice": 2, "cell": {"a": 5.717, "b": 10.016, "c": 26.219}, "sites": [["K", "16g", 0.125, 0.125, 0.5458], ["Ni", "8a", 0.125, 0.125, 0.125], ["Ni", "16g", 0.125, 0.125, 0.3744], ["S", "32h", 0.121, 0.2912, 0.0699]], "relaxed_in": "r²SCAN", "before_relaxation": {"source": "a measured one from the Crystallography Open Database", "space_group": "Fddd", "origin_choice": 2, "cell": {"a": 5.723, "b": 10.04, "c": 26.059}, "sites": [["K", "16g", 0.125, 0.125, 0.5445], ["Ni", "8a", 0.125, 0.125, 0.125], ["Ni", "16g", 0.125, 0.125, 0.3744], ["S", "32h", 0.1208, 0.2913, 0.0688]]}}, "values": {"formation_energy_eV_per_atom": -0.868, "energy_above_hull_meV_per_atom": 0, "cohesive_energy_eV_per_atom": 3.92, "band_gap_eV": 0.97, "gap_is_direct": false, "least_direct_gap_eV": 1.09, "density_g_per_cm3": 3.38, "volume_Å3_per_atom": 20.85, "magnetic_order": "none", "dimensions_of_bonding": 3, "is_polar": false, "nearest_neighbours_Å": {"Ni–S": 2.19, "K–S": 3.35}, "neighbours": {"K": "8 S at 3.35 to 3.45 Å", "Ni1": "4 S at 2.20 Å [NiS₄ square, angles 82 to 98°]", "Ni2": "4 S (2 at 2.19 and 2 at 2.20 Å) [NiS₄ square, angles 82 to 99°]", "S": "3 Ni (1 at 2.19 and 2 at 2.20 Å) and 4 K at 3.35 to 3.45 Å"}, "shortest_distances_of_other_pairs_Å": {"Ni–Ni": 2.86, "K–Ni": 3.53, "K–K": 3.75}, "lowest_mixture_of_other_formulas": [{"formula": "KNi3S3", "space_group": "P6_3/m", "share_of_atoms": 0.389, "formation_energy_eV_per_atom": -0.7, "structure_is_from": "Alexandria"}, {"formula": "KNi2S3", "space_group": "R-3m", "share_of_atoms": 0.333, "formation_energy_eV_per_atom": -0.746, "structure_is_by_analogy": true}, {"formula": "K2NiS2", "space_group": "Immm", "share_of_atoms": 0.278, "formation_energy_eV_per_atom": -1.029, "structure_is_by_analogy": true}], "energy_above_that_mixture_meV_per_atom": -62}, "measured": ["Measured at an unlisted temperature: a = 5.723 Å, b = 10.040 Å and c = 26.059 Å (Elder et al., Journal of Alloys and Compounds, 1996; COD 1005023). The relaxed volume is 0.3% larger. In the measured cell, the relaxed fractional coordinates put every atom within 0.04 Å of its measured place.", "Measured: volume 20.80 Å³/atom (diffraction)."], "notes_on_the_results": {"notes": ["Through its 4 S, each Ni shares edges with 4 Ni. That count leaves out K.", "Another structure of this formula, one built by analogy with a form of Rb₂Ni₃S₄, in space group Fmmm, is level with the crystal, and has nearly the same volume.", "The relaxed crystal is itself among the listed phases, one from the Materials Project, and the Materials Project or the COD lists a sample in its space group.", "No moments survive from a start with parallel spins.", "The band gap is indirect, from a point near k = (0.66, 0, 0) to a point near k = (0.22, 0.65, 0). The least direct gap lies at a point near k = (0.25, 0.75, 0). Here k is in the reciprocal axes of the conventional cell.", "At its size, the gap in r²SCAN is typically 20 to 40% too narrow, by our tests, and can be under half the real one."]}, "run_times": {"relaxation_and_ground_state": ["r²SCAN single point, 2 runs (18 atoms): 24 s (120 k-points) and 26 s (36 k-points, spin-polarised) on 4 vCPUs (AMD EPYC).", "r²SCAN relaxation (18 atoms, 36 k-points, 5 steps): 8 s on 16 vCPUs (AMD EPYC).", "r²SCAN single point with band energies, 2 runs (18 atoms, 72 k-points): 14 s (bands at 38 k-points) and 15 s (bands at 71 k-points) on 16 vCPUs (AMD EPYC).", "r²SCAN single point with band energies (18 atoms, 72 k-points, bands at 15 k-points): 21 s on 4 vCPUs (AMD EPYC).", "Together these used 15 vCPU-minutes."]}}